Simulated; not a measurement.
{"formula": "C16H11AgN4O3", "space_group": "P-1", "property": "relaxed structure and formation energy", "method": {"name": "r²SCAN+rVV10", "program": "dft", "known_error": "On molecular and organic crystals with hydrogen in our tests, none with a Hubbard U, it put 14 formation energies 0.1 eV per atom below their measured enthalpies, and made volumes 5% too small, on average. Its competing phases and elements may have used any of our builds. Put on one zero, their energies agreed within 0.13 meV per atom in nine of ten, but about one magnetic run in fifty ended in another state."}, "notes": ["DFT took every step of the relaxation. No distortion of lower symmetry was looked for, except any that an order of spins or orbitals brings, so the crystal may be unstable against one.", "The hull is built from a list of measured and predicted phases of these elements, in the same method. Most of those were relaxed by a learned potential and then loosely by DFT, which in a few left the potential's cell as it was.", "In our tests the cohesive energies of 22 transition metals missed by 0.4 eV per atom on average, and a compound carries its elements' errors in proportion.", "The formation energy leaves out zero-point energy, which matters with so much hydrogen.", "An organic compound can lie far above the hull and still keep, since its bonds change only over high barriers.", "The groups are judged by their atoms' distances, and leave out bonds to metals.", "A label such as C1 counts that element's sites, in the structure's order.", "The formation energy is relative to fcc Ag, graphite, O₂ molecules, N₂ molecules and H₂ molecules.", "Our list of phases has no other structure of this formula, so none was compared.", "r²SCAN+rVV10 puts Cu's and Ag's filled d levels too high, so such a compound's gap is typically 0.6 to 1.1 eV too narrow, and can close."], "structure": {"cell": {"a": 7.199, "b": 7.305, "c": 14.756, "alpha": 76.96, "beta": 90.22, "gamma": 80.22}, "sites": [["Ag", "2i", 0.1475, 0.1024, 0.0514], ["C", "2i", -0.0051, 0.083, 0.7601], ["C", "2i", 0.05, 0.7544, 0.7881], ["C", "2i", 0.0717, 0.0991, 0.6735], ["C", "2i", 0.1271, 0.7565, 0.7024], ["C", "2i", 0.139, 0.9331, 0.6426], ["C", "2i", 0.2162, 0.9411, 0.5545], ["C", "2i", 0.2768, 0.4504, 0.4846], ["C", "2i", 0.2841, 0.9391, 0.4791], ["C", "2i", 0.2923, 0.4268, 0.3903], ["C", "2i", 0.3459, 0.2497, 0.874], ["C", "2i", 0.3579, 0.934, 0.3961], ["C", "2i", 0.3793, 0.9212, 0.9089], ["C", "2i", 0.433, 0.2522, 0.7907], ["C", "2i", 0.4238, 0.9274, 0.3207], ["C", "2i", 0.4726, 0.9093, 0.8282], ["C", "2i", 0.4952, 0.0785, 0.7654], ["O", "2i", 0.1207, 0.7225, 0.0723], ["O", "2i", 0.2711, 0.4945, 0.1815], ["O", "2i", 0.263, 0.4596, 0.0388], ["N", "2i", 0.0164, 0.0861, 0.1832], ["N", "2i", 0.2194, 0.5576, 0.0974], ["N", "2i", 0.2637, 0.4696, 0.56], ["N", "2i", 0.3144, 0.0878, 0.9314], ["H", "2i", 0.0406, 0.6209, 0.8363], ["H", "2i", 0.0596, 0.7924, 0.2132], ["H", "2i", 0.0812, 0.2381, 0.6305], ["H", "2i", 0.1766, 0.6251, 0.6808], ["H", "2i", 0.1851, 0.3486, 0.3739], ["H", "2i", 0.2989, 0.38, 0.8971], ["H", "2i", 0.4314, 0.3471, 0.3822], ["H", "2i", 0.3535, 0.7932, 0.9571], ["H", "2i", 0.2729, 0.5654, 0.3414], ["H", "2i", 0.4523, 0.3859, 0.7459], ["H", "2i", 0.4727, 0.2289, 0.1856]], "relaxed_in": "r²SCAN+rVV10", "before_relaxation": {"source": "a measured one from the Crystallography Open Database", "space_group": "P-1", "cell": {"a": 7.582, "b": 7.644, "c": 14.739, "alpha": 80, "beta": 89.36, "gamma": 75.66}, "sites": [["Ag", "2i", 0.1396, 0.1077, 0.0558], ["C", "2i", 0.0019, 0.0693, 0.7614], ["C", "2i", 0.0457, 0.7605, 0.7738], ["C", "2i", 0.0795, 0.0829, 0.6762], ["C", "2i", 0.1238, 0.7611, 0.6892], ["C", "2i", 0.1421, 0.9255, 0.6389], ["C", "2i", 0.2204, 0.9319, 0.5497], ["C", "2i", 0.2693, 0.4397, 0.478], ["C", "2i", 0.2854, 0.9321, 0.4753], ["C", "2i", 0.305, 0.4336, 0.3846], ["C", "2i", 0.3301, 0.242, 0.8835], ["C", "2i", 0.3595, 0.9317, 0.39], ["C", "2i", 0.3785, 0.9299, 0.9075], ["C", "2i", 0.424, 0.2404, 0.802], ["C", "2i", 0.4246, 0.9282, 0.3159], ["C", "2i", 0.4722, 0.9182, 0.8268], ["C", "2i", 0.4921, 0.0763, 0.7713], ["O", "2i", 0.1478, 0.7357, 0.0632], ["O", "2i", 0.2395, 0.5069, 0.1694], ["O", "2i", 0.25, 0.483, 0.0403], ["N", "2i", 0.0153, 0.0896, 0.1896], ["N", "2i", 0.2074, 0.5736, 0.0874], ["N", "2i", 0.245, 0.4424, 0.553], ["N", "2i", 0.3067, 0.0899, 0.9354], ["H", "2i", 0.0346, 0.6465, 0.8079], ["H", "2i", 0.0414, 0.822, 0.2136], ["H", "2i", 0.0899, 0.1984, 0.6437], ["H", "2i", 0.1647, 0.6503, 0.6657], ["H", "2i", 0.1971, 0.4912, 0.3481], ["H", "2i", 0.281, 0.3562, 0.9027], ["H", "2i", 0.3457, 0.3095, 0.3766], ["H", "2i", 0.3643, 0.8199, 0.9448], ["H", "2i", 0.3969, 0.4961, 0.366], ["H", "2i", 0.4414, 0.3515, 0.7675], ["H", "2i", 0.4776, 0.1979, 0.1901]]}}, "values": {"formation_energy_eV_per_atom": 0.095, "energy_above_hull_meV_per_atom": 468, "cohesive_energy_eV_per_atom": 5.05, "band_gap_eV": 1.35, "gap_is_direct": false, "least_direct_gap_eV": 1.38, "density_g_per_cm3": 1.85, "volume_Å3_per_atom": 10.63, "magnetic_order": "none", "covalent_groups_of_non_metals_per_formula_unit": {"C14H8N2": 1, "C2H3N": 1, "NO3": 1}, "dimensions_of_bonding": 1, "is_polar": false, "nearest_neighbours_Å": {"C–H": 1.08, "C–N": 1.15, "C–C": 1.22, "O–N": 1.25, "Ag–N": 2.15}, "neighbours": {"Ag": "2 N at 2.15 and 2.16 Å (171° apart) and 3 O (1 at 2.60, 1 at 2.76 and 1 at 2.84 Å) [distorted AgN₂O₃ square pyramid]", "C1, C2, C10 and C12": "1 H at 1.08 to 1.09 Å, 1 N at 1.34 Å and 1 C at 1.38 Å (N–C–C 123°)", "C3, C4, C13 and C15": "1 H at 1.08 Å and 2 C at 1.38 to 1.41 Å (C–C–C 119°)", "C5 and C16": "3 C at 1.40 to 1.41 Å", "C6 and C14": "2 C (1 at 1.22 and 1 at 1.41 Å) (177 to 178° apart)", "C7": "1 N at 1.15 Å and 1 C at 1.44 Å (N–C–C 180°)", "C8 and C11": "2 C at 1.22 to 1.34 Å (179° apart)", "C9": "3 H at 1.09 Å and 1 C at 1.44 Å", "O1": "1 N at 1.26 Å and 2 Ag at 2.60 and 2.76 Å", "O2": "1 N at 1.25 Å", "O3": "1 N at 1.25 Å and 1 Ag at 2.84 Å (N–O–Ag 122°)", "N1 and N4": "2 C at 1.34 Å (118° apart) and 1 Ag at 2.15 to 2.16 Å", "N2": "3 O (2 at 1.25 and 1 at 1.26 Å)", "N3": "1 C at 1.15 Å", "H1, H2, H3, H4, H5, H6, H7, H8, H9, H10 and H11": "1 C at 1.08 to 1.09 Å"}, "shortest_distances_of_other_pairs_Å": {"Ag–C": 3.05, "Ag–Ag": 3.34}, "lowest_mixture_of_other_formulas": [{"formula": "NH4CH2O2N", "space_group": "Ibam", "share_of_atoms": 0.471, "formation_energy_eV_per_atom": -0.731, "structure_is_from": "the Materials Project"}, {"formula": "C", "share_of_atoms": 0.407}, {"formula": "NH3", "space_group": "P2_13", "share_of_atoms": 0.057, "formation_energy_eV_per_atom": -0.365, "structure_is_from": "the Materials Project"}, {"formula": "C3H6N6", "space_group": "P2_1/c", "share_of_atoms": 0.036, "formation_energy_eV_per_atom": -0.23}, {"formula": "Ag", "share_of_atoms": 0.029}], "energy_above_that_mixture_meV_per_atom": 468}, "measured": ["The calculation began from the structure of COD 7009985 (Maekawa et al., Journal of the Chemical Society, Dalton Transactions, 2000, doi:10.1039/b005006g)."], "notes_on_the_results": {"notes": ["Its volume ends 9% smaller than in the measured structure from which it began. The calculation leaves out thermal and zero-point expansion.", "Through its 3 O, Ag shares an edge with 1 Ag, and corners with 3 N. Through its 3 O, N2 shares corners with 3 Ag. That count leaves out C.", "The strongest bonds, judged by their lengths, form chains and separate C₂H₃N groups, and the shortest contact between those is O–H at 2.21 Å. That joins two of one kind of part, and not parts of different kinds. Between atoms other than H it is Ag–O at 2.76 Å.", "No moments survive from a start with parallel spins.", "The band gap is indirect, from a point near k = (0.38, 0.3, 0.42) to Γ. The least direct gap lies at a point near k = (0.2, 0.09, 0.31). Here k is in the reciprocal axes of the conventional cell."]}, "run_times": {"relaxation_and_ground_state": ["The learned potential PET-MAD, first guess at the structure, which DFT may not use (70 atoms): 78 s on 4 vCPUs (AMD EPYC).", "r²SCAN+rVV10 single point, 2 runs (70 atoms, 12 k-points, spin-polarised): 15 to 21 s each on 16 vCPUs (AMD EPYC).", "r²SCAN+rVV10 relaxation, unconverged (70 atoms, 12 k-points, 31 steps): 2.1 min on 16 vCPUs (AMD EPYC).", "r²SCAN+rVV10 relaxation, 6 runs (70 atoms): from 13 s (12 k-points, 2 steps) to 56 s (16 k-points, 12 steps) on 16 vCPUs (AMD EPYC), summing to 3.5 min.", "r²SCAN+rVV10 single point with band energies, 3 runs (70 atoms, 16 k-points): from 18 s (bands at 15 k-points) to 39 s (bands at 75 k-points) on 16 vCPUs (AMD EPYC), summing to 93 s.", "Together these used 2.2 vCPU-hours."]}}